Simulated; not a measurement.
{"material": "amorphous Ta₅₄Y₂₉Zr₁₇ oxide", "nominal_atomic_percent": {"O": 68.0, "Ta": 17.28, "Y": 9.28, "Zr": 5.44}, "how_its_cells_were_made": "The learned potential PET-MAD-S 1.6 cooled 6 melts of about 99 atoms (starting temperature 4100 to 4400 K) at 90 to 98 K/ps, with its pressure corrected to DFT's, to 45% of their starting temperature, and then to 300 K in a few ps. VASP, in r²SCAN+rVV10 without spin, then relaxed each glass's atoms and volume at 0 K. Springs kept the hot anions from pairing. So fast a quench leaves more disorder than a real glass has, and the composition may really crystallise or unmix.", "cell": "Number 2 of 6. One cell's values scatter about the glass's.", "atoms_in_the_cell": {"O": 68, "Ta": 17, "Y": 9, "Zr": 6}, "structure": {"method": "A learned potential's quench, last relaxed in r²SCAN+rVV10 by our DFT code.", "cubic_cell_side_angstrom": 10.91, "positions_angstrom": {"O": [[10.9, 2.21, 9.87], [9.45, 6.72, 3.5], [3.26, 5.57, 9.64], [0.51, 2.36, 1.91], [8.6, 3.41, 8.37], [8.59, 5.44, 6.63], [2.95, 2.14, 1.3], [9.63, 7.26, 8.07], [2.59, 1.09, 3.6], [7.32, 0.72, 4.73], [7.44, 5.9, 9.68], [2.24, 3.34, 6.82], [7.49, 7.57, 2.18], [9.57, 10.56, 10.37], [6.57, 9.99, 0.05], [3.45, 5.92, 5.38], [2.62, 0.03, 10.58], [7.76, 1.17, 9.62], [4.14, 8.09, 4.17], [5.2, 7.42, 9.42], [4.56, 9.98, 8.96], [6.26, 7.17, 6.65], [4.61, 0.76, 4.99], [8.89, 8.09, 0.05], [10.68, 8.81, 2.99], [5.74, 6.13, 0.67], [0.6, 0.09, 1.02], [10.4, 10.25, 5.4], [9.14, 10.03, 7.94], [1.56, 3.84, 0.19], [2.29, 9.7, 4.95], [6.54, 9.99, 6.84], [8.6, 4.3, 3.85], [9.76, 2.04, 3.88], [4.42, 3.23, 5.19], [8.25, 4.69, 1.35], [3.04, 8.59, 10.64], [7.38, 8.51, 8.98], [2.38, 9.36, 2.17], [8.43, 1.87, 1.21], [2.34, 6.12, 2.52], [10.87, 4.84, 5.61], [5.57, 3.71, 10.53], [4.99, 1.22, 10.26], [0.08, 4.96, 2.39], [6.06, 2.48, 2.86], [0.52, 0.24, 8.15], [1.02, 1.32, 5.5], [5.58, 4.73, 8.09], [2.86, 0.5, 6.92], [4.96, 1.81, 7.61], [4.1, 4.3, 1.93], [3.83, 8.16, 7.1], [6.14, 5.63, 3.7], [0.68, 7.53, 1.01], [10.51, 5.13, 9.26], [0.51, 8.72, 9.67], [1.68, 5.93, 7.39], [1.27, 8.57, 6.93], [5.02, 8.57, 1.29], [9.06, 1.4, 6.79], [4.72, 0.32, 1.65], [8.38, 8.72, 4.89], [2.56, 2.18, 9.36], [2.06, 3.58, 4.23], [1.15, 7.02, 4.67], [8.42, 10.27, 2.18], [6.92, 3.29, 5.83]], "Ta": [[1.46, 9.29, 0.56], [8.83, 5.31, 8.55], [7.82, 5.66, 2.82], [6.01, 2.07, 4.66], [9.51, 8.7, 9.28], [4.54, 10.05, 0.16], [2.93, 1.9, 5.28], [1.03, 10.5, 6.51], [0.56, 6.78, 2.71], [5.13, 5.47, 9.79], [1.44, 1.7, 0.15], [1.85, 4.83, 5.76], [8.09, 0.24, 0.4], [3.78, 0.88, 8.64], [8.82, 8.68, 3.09], [2.8, 7.91, 5.5], [5.84, 8.53, 7.77]], "Y": [[10.07, 6.95, 5.92], [5.61, 5.18, 5.9], [4.5, 6.55, 2.44], [9.18, 3.33, 5.74], [6.48, 2.71, 8.77], [0.42, 0.53, 3.43], [3.95, 10.18, 3.44], [1.54, 4.17, 8.99], [2.37, 7.61, 8.75]], "Zr": [[6.85, 7.76, 0.0], [8.34, 10.52, 6.06], [4.89, 2.53, 1.18], [9.57, 3.2, 2.28], [2.09, 4.0, 2.11], [9.63, 1.16, 8.71]]}}, "density": {"method": "The volume that VASP's r²SCAN+rVV10 gave after the learned potential's quench.", "known_error": "It was 4% from the measured density (root mean square) in 45 oxide glasses and dense films.", "g_per_cm3": 7.05}, "thermal_conductivity": {"method": "Calculated by the harmonic theory of Allen and Feldman, in r²SCAN+rVV10 without spin, by our plane-wave PAW DFT code. That relaxed the cell's atoms again at its volume, to 0.003 eV/Å, and found its force constants by perturbation theory, at 500 eV and Γ. They were interpolated to 4×4×4 wavevectors, with the long-ranged forces of the Born charges. A mode's diffusivity sums its couplings to the others by the heat flux, and we gave that sum's delta function a Gaussian's standard deviation of 1.1 meV, which is four spacings of the lower half of the modes. The modes have Bose–Einstein statistics, and the structure is frozen at every temperature. Anharmonicity, the long free paths of sound waves, any electrons' heat and a film's interfaces are left out.", "known_error": "It usually reads low, and it failed its check on films. For about 55 bulk oxide glasses at room temperature, it gave a median 0.8 of the measured value, and 0.65 to 1.1 for eight in ten. About a quarter of those were measured as diffusivities, which we multiplied by our own heat capacities. For 19 oxide and nitride films the median was 0.8 too, but that range was 0.5 to 1.6, and it predicted the changes between one laboratory's films no better than assuming none. In–Zn and In–Ga–Zn oxides read 0.45 to 0.75, and no oxide of Hf or Zr could be checked. Other temperatures are nearly unchecked, and the cold values can be much lower still, as Si₃N₄'s was at 100 K.", "at_300_k_w_per_m_k": 0.781, "along_x_y_and_z_at_300_k_w_per_m_k": [0.775, 0.81, 0.756], "by_temperature_w_per_m_k": {"100 K": 0.399, "150 K": 0.543, "200 K": 0.648, "250 K": 0.725, "300 K": 0.781, "400 K": 0.851, "500 K": 0.89, "600 K": 0.914}}, "dielectric_response": {"method": "Perturbation theory in r²SCAN+rVV10 by our DFT code, on a shifted 2×2×2 mesh, with the ions' part from the harmonic modes at Γ. One soft mode can dominate that part in a cell.", "known_error": "These weren't themselves checked against measurements. In 356 oxide cells both constants were a median 2% above those of a method in VASP, whose static constant erred by about 25% against measured oxides. That one was 1.6 to 1.8 times too high for five of nine films with much La or Zr, and only 0.4 to 0.6 of the four highest measured constants, those of Nb₂O₅, SrTa₂O₆, LaLuO₃ and a bismuth borate.", "electronic_dielectric_constant": 4.34, "static_dielectric_constant": 19.6, "mean_born_charges_e": {"O": -2.42, "Ta": 5.66, "Y": 4.13, "Zr": 5.19}}, "run_times": ["r²SCAN+rVV10 relaxation, perturbation theory with a field and Allen–Feldman sums in our DFT code (100 atoms): 567 s on 16 vCPUs (AMD EPYC)."]}